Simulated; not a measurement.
{"formula": "Fe7Co2", "space_group": "P-3m1", "property": "vacancy", "of": {"defect": "Co vacancy", "ends_as": "Fe on Co's site beside a vacancy of Fe", "charge": 0}, "method": {"name": "r²SCAN supercell, relaxed in a fixed cell", "program": "dft", "known_error": "In 25 pure metals the vacancy's energy was 0.3 eV from the measured one on average and up to 1.1 eV off; no alloy or metallic compound was checked, and of magnetic compounds only two oxides, whose O vacancies were 0.3 and 0.9 eV too high."}, "notes": ["It is in a ferromagnetic supercell of 81 atoms that repeats every 10.2 Å.", "In the compound the chemical potential of Co is at most its element's, and wherever it is lower, the vacancy costs less by as much.", "The remaining notes are on the crystal's structure and ground state.", "r²SCAN puts the magnetic metals Cr, Fe and Co too low in energy beside many of their compounds, so one that has been made can seem unstable, most of all where that element is among its competing phases.", "r²SCAN can give a metal moments that are too large, or that the real one lacks, and can choose the wrong order."], "values": {"formation_energy_with_its_atom_put_in_its_element_eV": 2.24, "the_same_with_no_atom_moved_eV": 3.12, "element_as": "ferromagnetic fcc Co (space group Fm-3m, lower in r²SCAN than its usual form)", "change_of_net_moment_muB": -0.5}, "structure": {"cell": {"a": 4.012, "c": 7.4}, "sites": [["Fe", "1a", 0, 0, 0], ["Fe", "2c", 0, 0, 0.3305], ["Fe", "2d", "1/3", "2/3", 0.1106], ["Fe", "2d", "1/3", "2/3", 0.4495], ["Co", "2d", "1/3", "2/3", 0.778]], "relaxed_in": "r²SCAN", "starting_structure": "a calculated one from the Open Quantum Materials Database"}, "ground_state": {"method": "r²SCAN", "program": "dft", "energy_above_hull_meV_per_atom": 11, "magnetic_order": "ferromagnetic"}, "notes_on_the_results": {"notes": ["Relaxing moves the nearest atoms: 14 Fe by between 2.32 Å inwards and 0.05 Å outwards. One Fe atom moves into the empty site and leaves its own, so the defect is an antisite beside a vacancy of Fe. The distances that shorten by 0.4 Å or more, to under 3.6 Å, are 3 Fe–Fe from 4.00 to 2.50 Å, 1 Fe–Fe from 4.89 to 2.58 Å and 3 Fe–Fe from 4.69 to 2.89 Å.", "A learned potential (PET-OMat) gave DFT its first guess. It also pushed the atoms around this vacancy to look for other minima, and the lowest that it reached in that way led DFT to the form that counts. Such a search can miss a still lower one. Also relaxed: the same site from its first guess, 0.59 eV higher (its largest move is Fe's 0.10 Å). That comparison is only on the relaxation's coarser k-points."]}, "run_times": {"this_property": ["The learned potential PET-OMat, relaxations of a supercell with a vacancy (80 atoms, 1 defect position): 24 s on 16 vCPUs (AMD EPYC).", "r²SCAN relaxation in a fixed cell, 3 runs (3×3×3 k-mesh, spin-polarised, 4 steps): from 98 s (81 atoms) to 4.0 min (80 atoms) on 16 vCPUs, summing to 8.9 min.", "r²SCAN single point (9 atoms, 1,575 k-points, spin-polarised): 7 s on one H100 GPU.", "r²SCAN single point (9 atoms, 243 k-points, spin-polarised): 11 s on 4 vCPUs (Intel Xeon Platinum 8488C).", "r²SCAN single point, 2 runs (80 atoms, spin-polarised): 74 s (3×3×3 k-mesh) and 9.2 min (175 k-points) on 16 vCPUs (Intel Xeon).", "Together these used 5.3 vCPU-hours and 7 s of an H100.", "Its runs, timed or not, include those on the perfect crystal, but not any shared ones behind its element's energy."]}}